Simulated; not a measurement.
{"formula": "NaCeP2Se6", "space_group": "P2_1/c", "property": "relaxed structure and ground state", "method": {"name": "BLYP", "program": "dft", "in_general": "The crystal is relaxed with density functional theory in a plane-wave PAW code, using BLYP, a GGA functional, with spin. DFT starts from a learned potential's guess (PET-MAD or PET-OMat) where that lies near the starting structure, and from the starting structure too where the guess goes far. A few collinear magnetic orders are tried wherever a moment survives, and the relaxation keeps the starting symmetry unless such an order lowers it. All this is at 0 K, for perfectly ordered crystals, without zero-point energy, spin–orbit coupling, a Hubbard U or long-range dispersion forces."}, "notes": ["Ce's 4f electrons are in the valence. Functionals often place such levels poorly, and we haven't tested BLYP on them."], "caution": "Some of these results are doubtful; see the notes after them.", "values": {"volume_Å3_per_atom": 29.03, "density_g_per_cm3": 4.0, "formation_energy_eV_per_atom": -0.762, "band_gap_eV": 0.36, "least_direct_gap_eV": 0.36, "magnetic_order": "ferromagnetic", "net_spin_moment_μB_per_formula_unit": 1.0, "largest_atomic_spin_moment_μB": 1.01}, "structure": {"cell": {"a": 13.042, "b": 7.977, "c": 12.163, "beta": 113.42}, "sites": [["Na", "4e", 0.1488, 0.1119, 0.3594], ["Ce", "4e", 0.3494, 0.6053, 0.5847], ["P", "4e", 0.1997, 0.6176, 0.2362], ["P", "4e", 0.3218, 0.0932, 0.7385], ["Se", "4e", 0.0953, 0.5083, 0.3239], ["Se", "4e", 0.1274, 0.7123, 0.0486], ["Se", "4e", 0.2159, 0.2118, 0.1139], ["Se", "4e", 0.3125, 0.6831, 0.8506], ["Se", "4e", 0.4069, 0.1876, 0.927], ["Se", "4e", 0.4492, 0.5313, 0.1825]], "relaxed_in": "BLYP", "starting_structure": "a measured one from the Crystallography Open Database", "before_relaxation": {"space_group": "P2_1/c", "cell": {"a": 12.142, "b": 7.698, "c": 11.74, "beta": 111.55}, "sites": [["Na", "4e", 0.1402, 0.1071, 0.3767], ["Ce", "4e", 0.3431, 0.6059, 0.5885], ["P", "4e", 0.1934, 0.6123, 0.249], ["P", "4e", 0.3186, 0.0991, 0.7478], ["Se", "4e", 0.0863, 0.5017, 0.3432], ["Se", "4e", 0.1132, 0.7015, 0.0594], ["Se", "4e", 0.2031, 0.2074, 0.1269], ["Se", "4e", 0.3101, 0.6794, 0.8541], ["Se", "4e", 0.4062, 0.1951, 0.9365], ["Se", "4e", 0.4485, 0.5257, 0.182]]}}, "measured": ["Measured at an unlisted temperature: a = 12.142 Å, b = 7.698 Å, c = 11.740 Å and β = 111.55° (Aitken et al., Inorganic Chemistry, 2001; COD 4317421). The relaxed volume is 13.8% larger. In the measured cell, the relaxed fractional coordinates put every atom within 0.29 Å of its measured place."], "notes_on_the_results": {"notes": ["Relaxed NaCeP₂Se₆: space group P2_1/c, 40 atoms in the primitive cell, 29.03 Å³ per atom, 4.00 g/cm³", "Neighbours: Na has 7 Se at 3.19 to 3.55 Å [1 more Se at 4.25 Å]. Ce has 9 Se at 3.11 to 3.65 Å. P1 and P2 have 3 Se at 2.22 to 2.26 Å and 1 P at 2.31 Å. Se1 has 1 P at 2.22 Å, 2 Na at 3.19 and 3.23 Å and 1 Ce at 3.65 Å. Se2 has 1 P at 2.23 Å, 1 Ce at 3.11 Å and 1 Na at 3.55 Å. Se3 has 1 P at 2.23 Å, 1 Ce at 3.17 Å and 2 Na at 3.19 and 3.52 Å. Se4 and Se5 have 1 P at 2.24 Å, 2 Ce at 3.18 to 3.51 Å and 1 Na at 3.21 to 3.52 Å. Se6 has 1 P at 2.26 Å and 2 Ce at 3.19 and 3.21 Å. The shortest Ce–P distance is 3.87 Å and Na–P 3.93 Å.", "Formation energy: −0.762 eV per atom, from bcc Na (space group Im-3m), fcc Ce (space group Fm-3m), black P (space group Cmce; measured enthalpies usually start from red P or else from white P, which lies higher) and trigonal Se (space group P3_121).", "Magnetism: undecided, since the lowest states are too close to rank with confidence. One has opposed spins and no net moment, and the results here are for another, which is ferromagnetic, with a net moment of 1.00 μB per formula unit (μ₀M = 0.040 T). The pairs that Se bridges at over 140° are Ce–Se–Ce at 6.50 Å (153°). The moments within atomic spheres, whose radii are about 0.4 of each atom's shortest bond and so grow with it, are Ce 1.01 μB.", "This is the lowest state found from 19 collinear starts. On the structure relaxed from parallel spins, rougher runs with fewer k-points give the states these energies in meV per Ce, by the share of Ce–Ce pairs that are opposed: none at 5.38 Å, none at 5.91 Å, none at 6.50 Å and all at 8.67 Å, −0.1; parallel, 0; all at 5.38 Å, none at 5.91 Å, all at 6.50 Å and none at 8.67 Å, 0.0; none at 5.38 Å, half at 5.91 Å, half at 6.50 Å and none at 8.67 Å, +0.2. With the full k-points, and relaxed only where that promised a gain, the best other state lies within 0.1 meV per Ce of it. The list leaves out further states, from +0.2 up.", "Band gap (BLYP): 0.36 eV, direct, at Γ. Both edges belong to the majority spin. The valence bands are as high at the zone-boundary point k = (0.5, 0, −0.5), to within 0.01 eV. Here k is in the reciprocal axes of the conventional cell."]}, "run_times": {"this_calculation": ["The learned potential PET-MAD, first guess at the structure, which DFT may not use (40 atoms): 13 s on 4 vCPUs (Intel Xeon).", "BLYP single point, 24 runs (spin-polarised): from 27 s (40 atoms, 12 k-points, light settings) to 16 min (80 atoms, 6 k-points, light settings) on 16 vCPUs, summing to 2.2 h.", "BLYP single point (40 atoms, 12 k-points, light settings): 49 s on 4 vCPUs (AMD EPYC).", "BLYP single point, 2 runs (40 atoms, 36 k-points, spin-polarised): 8.3 min (light settings) and 21 min on 32 vCPUs (AMD EPYC).", "BLYP relaxation, 2 runs (40 atoms, 24 k-points, spin-polarised): 2.4 min (2 steps) and 22 min (11 steps) on 16 vCPUs.", "BLYP single point, with its SCF unconverged (40 atoms, 36 k-points, spin-polarised): 17 min on 16 vCPUs (AMD EPYC).", "BLYP single point with band energies, 2 runs (40 atoms, 36 k-points, spin-polarised): 8.5 min (bands at 27 k-points) and 17 min (bands at 55 k-points) on 16 vCPUs (Intel Xeon).", "Together these used 70 vCPU-hours."]}}